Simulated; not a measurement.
{"formula": "Sc2Te3", "space_group": "Immm", "property": "electric field gradients and quadrupole couplings", "method": {"name": "r²SCAN+rVV10", "program": "dft", "known_error": "In our tests on 74 crystals, 83 quadrupole couplings of various elements lay typically 10% from the measured ones, and within 25% four times in five, though small ones can be far off."}, "notes": ["The gradients are for atoms at rest. Vzz is the tensor's principal value of largest size. A coupling is the size of eQVzz/h, for the isotope's tabulated quadrupole moment Q (Stone, IAEA, INDC(NDS)-0833, 2021). A site's number counts its element's sites in the structure's order.", "Spin–orbit coupling is left out, which can move the gradients at and beside Te. In our tests it moved some heavy elements' by next to nothing, and Bi's in Bi₂Se₃ by over half.", "The remaining notes are on the crystal's structure and ground state.", "With spin–orbit coupling a gap in r²SCAN+rVV10 is usually too narrow, so it needn't be nearer the real one than the gap without."], "caution": "The crystal's structure or ground state is in some doubt; see the notes after the results.", "structure": {"cell": {"a": 4.085, "b": 5.829, "c": 12.594}, "sites": [["Sc", "4i", 0, 0, 0.1639], ["Te", "2b", 0, 0.5, 0.5], ["Te", "4j", 0.5, 0, 0.3276]], "relaxed_in": "r²SCAN+rVV10", "starting_structure": "a calculated one from the Alexandria database"}, "values": {"sites": {"Sc": {"Vzz_1e21_V_per_m2": 1.03, "asymmetry": 0.31, "Vzz_axis": "along b (towards a neighbouring Te)", "isotope": "45Sc", "quadrupole_coupling_size_MHz": 5.48, "highest_NQR_line_MHz": 1.16}, "Te1": {"Vzz_1e21_V_per_m2": -11.3, "asymmetry": 0.26}, "Te2": {"Vzz_1e21_V_per_m2": 4.06, "asymmetry": 0.03}}}, "ground_state": {"method": "r²SCAN+rVV10", "program": "dft", "energy_above_hull_meV_per_atom": 36, "magnetic_order": "none"}, "notes_on_the_results": {"notes": ["The remaining notes are on the crystal's structure and ground state.", "The crystal lies 36 meV per atom above another structure of this formula, a measured one (COD 9008008) in space group Fddd.", "In r²SCAN+rVV10, a gap as narrow as this crystal's is often half the real one, or less."]}, "run_times": {"this_property": ["r²SCAN+rVV10 single point with electric field gradients (5 atoms, 243 k-points): 10 s on 4 vCPUs (AMD EPYC)."]}}